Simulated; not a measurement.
{"title": "A matched pair for the selective deposition of Ru: Ru(EtCp)₂, with no inhibitor, on Ru(0001) and on Si₃N₄", "precursor": "Ru(EtCp)₂ [bis(ethylcyclopentadienyl)ruthenium]", "co-reactant": "H₂ [hydrogen]", "series": ["Selective deposition: each precursor, with no inhibitor, on two surfaces. The first is bare Ru(0001), and the second is amorphous Si₃N₄ with 4.3 NH₂ and 4.3 NH per nm²", "Selective deposition: Ru(EtCp)₂ [bis(ethylcyclopentadienyl)ruthenium], with no inhibitor, on two surfaces. The first is bare Ru(0001), and the second is each member in turn"], "method": "Plane-wave PAW DFT, on periodic slabs. Learned potentials quenched any glass and proposed the poses and paths, and r²SCAN+rVV10 refined the lowest, so it gives the structures, bond lengths and charges. The other functionals' energies are single points on those structures, with hybrids only where the slab has a gap. A lower pose or path may exist, and only a few sorts of first reaction were searched.", "known_errors": "Such calculations failed our test of whether they predict a measured selectivity. A kinetic rule, which we fixed beforehand, turned their energies into a call of growth on one surface, on the other, or with no selectivity. It was right for 22 of 50 published cases (44%), where always saying “no selectivity” is right for 25. Of the 25 selective cases it got 6 and had 3 backwards, and it called 9 of the other 25 selective. Where all the functionals agreed it was right for 19 of 38. On 24 further cases it got 11, as does that same guess. This tests the slabs, the energies and that rule together, and says nothing of any one energy's accuracy. The simpler comparisons of rates that are given here weren't tested themselves, and neither they nor the methods' agreement should be read as a forecast of whether or where a film grows. Each surface is one small, ideal patch, which is taken to stay as it is. A rate is that of the most reactive site that was found, however scarce, so a face with few such sites can seem as reactive as one with many. Steps, grain boundaries, dirt, later reactions, the precursor's decomposition in the gas and the growth of nuclei are left out, so a ratio of first steps' rates isn't a film's selectivity. This method's transition states missed our check against measurements: r²SCAN+rVV10 put 18 of 19, mostly of small molecules on silicon and metals, lower against the gas than experiments do, and was off by 0.38 eV on average (76% of their mean size, or 3.7 decades in a rate at 250 °C), and rev-vdW-DF2 by 0.30 eV (59%). A second check judged r²SCAN+rVV10's mean errors by pass marks that we fixed beforehand. Its measurements are mostly of small molecules, and its desorptions mostly of weakly bound ones, near 200 K. The 55 free-energy barriers to desorption from metals were 22% off, mostly too high, which passes, but is no better than guessing one value for all (rev-vdW-DF2 was 30% off, mostly too low, and misses). Without Au and Ag r²SCAN+rVV10's error is 32%, which would miss. The 31 on bare oxides and graphite were 18% off, which passes (rev-vdW-DF2 was 29% off, and misses). The 20 prefactors of desorption were 1.5 decades off, mostly too high, which only just passes, but is no better than guessing one value for all. The 16 free-energy barriers to a first reaction on metals were 26% off, mostly too low, which misses (rev-vdW-DF2 was 26% off, mostly too low, and misses). The 14 free-energy barriers to a layer's decomposition on metals were 51% off, mostly too high, which misses, and is no better than guessing one value for all (rev-vdW-DF2 was 50% off, and misses). The worst was four times too high, in a perfect layer that left its fragments no free site, and 3 more layers gave no value. The 10 chances that a precursor reacts at a collision were 4.2 decades off, too high in 8, which misses, and is no better than guessing one value for all (rev-vdW-DF2 was 4.0 decades off, too high in 8, and misses). About half of those references are our estimates from the dose that saturates a face, whereas the calculation is for its best site. The 12 chances that H₂ or CH₄ reacts at a collision with a metal were 1.6 decades off, too high in 12, which passes (rev-vdW-DF2 was 1.0 decades off, too high in 10, and passes). The 43 full layers' densities were 27% off, which misses. On metals the outcome was right for 42 of 43 molecules that react on heating, and 18 of 27 that leave whole, which misses. Another 5 of its slowest cases hadn't ended. No rate was checked for a precursor of Mo, Ru or Hf, on a native oxide, or for any precursor on a layer. The Si₃N₄ slab isn't in its lowest form. The values here count from the slab as it was prepared, unless they say otherwise.", "definitions": "Energies are electronic ones, in eV, with no zero-point term. A binding energy, a top and a reaction energy count from the surface and the molecule apart, and are negative where they lie lower. A reaction's top is its highest saddle, or what stands in for one, and its products may lie higher still. Its barrier is that top above the whole molecule's bound state, as it's given. No barrier was searched between that state and the gas or a path's start, so the desorption barrier is taken as the binding's size. A reaction's values are those of the site where its path was followed, and its product may lie lower at another. A table of the fastest reaction's rates takes each method's own fastest at each temperature. A star marks what is bound to the surface, and ·H a molecule or ligand that has taken up a hydrogen.", "rates": {"about": "Rates are by transition-state theory, from each named method's energies on r²SCAN+rVV10's structures, with a value for each temperature. The spread is the range of the methods' logarithms. rev-vdW-DF2 and optB88-vdW are close kin, so their agreement shows little. Gases are ideal, with their translation, rigid rotation, symmetry number and spin. Calculated vibrations are r²SCAN+rVV10's harmonic ones, of the whole molecule and of the surface's light atoms that it engages. A small imaginary one counts as real, and any under 50 cm⁻¹ is raised to that. Estimated vibrations come from a rule of ours, which turns a gas's rigid motions into soft vibrations and is fitted to calculated ones, so their prefactors are only typical ones. On 919 calculated states, most of them outside that fit, it misses the free energy's thermal part by 12% on average (about 13-fold in a rate at 280 °C), and by far more with bulky ligands, so it's shifted to match a like calculated state where there is one. Where H₂ meets a precursor's fragment, the estimate for a top or an added product is instead the median of the like calculated ones, which misses those by 7% on average. Every site is taken to cover 0.2 nm², to match the calculated one, to ignore its neighbours and to trap each molecule that strikes it while it's empty. Desorption follows from that by detailed balance. “At once” marks a constant over kT/h, about 10¹³ s⁻¹, where this theory fails and no spread is given. A reaction's rate is how fast an unreacted site is converted for good, if that were its only reaction. A product can fall back until its by-product leaves, or until a further step uses it up, which is assumed to take a second. Only the time that a site spends unreacted is counted, so a rate can exceed that step's. An H atom that splits off an arriving molecule on a metal is assumed not to return. The rate includes the wait for a molecule, so it can't exceed the collisions, and methods that all reach that limit may still differ on the barrier. Tunnelling, other conformers and a weakly bound molecule's free gliding are left out, so the spread isn't the whole error. These are single steps on an ideal face, and not rates of growth.", "celsius": [150, 250, 350], "pressures_Pa": {"precursor": 10, "co-reactant": 100}}, "surfaces": {"Ru(0001)": {"is": "bare Ru(0001)", "work_function_eV": {"r²SCAN+rVV10": 5.15}}, "Si₃N₄": {"is": "amorphous Si₃N₄ with 4.3 NH₂ and 4.3 NH per nm²", "note": "This is one patch of 1.2 nm² of one glass, whose sites differ from each other and from other patches'. Its top has tetrahedra that share an edge, which may be unusually reactive.", "slab's_band_edges_from_the_vacuum_eV": {"r²SCAN+rVV10": {"highest_filled": -4.53, "lowest_empty": -0.76}, "HSE06-D3(BJ)": {"highest_filled": -5.15, "lowest_empty": -0.75}}}}, "precursor_on_the_clean_surfaces": {"Ru(0001)": {"cell": "1.01 nm², 64 atoms before the gas, 3×3 k-points and 510 eV", "doubts": ["Some of these results are doubtful; see the notes after them."], "whole_molecule": {"held_by": "3 bonds between its Ru and the face's Ru and 5 bonds between its C and the face's Ru", "shortest_distances_Å": {"its Ru to the face's Ru": 2.56, "its C to the face's Ru": 2.14}, "its_most_stretched_bond": "Ru–C, by 114%", "bader_charge_of_the_bound_molecule_e": -0.38, "binding_energy_eV": {"r²SCAN+rVV10": -3.15, "rev-vdW-DF2": -2.7, "optB88-vdW": -2.62, "spread": "0.53 eV (17%)"}, "vibrations": "calculated", "desorption": {"log10_prefactor_per_second_at_250_C": 18.1, "log10_rate_constant_per_second": {"r²SCAN+rVV10": [-20.3, -13.0, -8.0], "rev-vdW-DF2": [-15.0, -8.6, -4.3], "optB88-vdW": [-14.0, -7.9, -3.7], "spread": [6.3, 5.1, 4.3]}}}, "fastest_reaction_by_r²SCAN+rVV10_at_250_C": {"equation": "Ru(EtCp)₂ → C₁₄H₁₇Ru* + H*, by C–H scission", "doubts": ["Its top is the highest structure on the lowest way through all that DFT's search calculated, and may be no true saddle.", "Some of these results are doubtful; see the notes after them."], "sort": "scission of one of its C–H bonds", "lengths_at_its_top_Å": {"C–H, parting": 1.44}, "bader_charge_of_the_gas's_atoms_at_its_end_e": -0.59, "barrier_eV": {"r²SCAN+rVV10": 0.21, "rev-vdW-DF2": 0.18, "optB88-vdW": 0.22, "spread": "0.04 eV (19%)"}, "reaction_energy_eV": {"r²SCAN+rVV10": -3.94, "rev-vdW-DF2": -3.44, "optB88-vdW": -3.31, "spread": "0.63 eV (16%)"}, "vibrations": "calculated", "log10_prefactor_per_second_at_250_C": 13.0, "notes_on_the_results": {"doubts": ["An approximate top stands in for its transition state, so its rate is rough.", "On its path the molecule comes near its periodic image, so the values include that contact."]}}, "log10_rate_of_the_fastest_reaction_per_site_per_second": {"r²SCAN+rVV10": [4.2, 4.1, 4.1], "rev-vdW-DF2": [4.2, 4.1, 4.1], "optB88-vdW": [4.2, 4.1, 4.1], "spread": [0.0, 0.0, 0.0]}, "other_reactions": [{"equation": "Ru(EtCp)₂ → Ru(EtCp)* + EtCp*", "no_result": "DFT followed it, but its top, its product or its rate was unsound, so its values are left out. As calculated it wasn't clearly faster than those that are given, though it might be."}], "notes_on_the_results": {"doubts": ["The bound molecule comes within 2.3 Å of its periodic image, so its energy includes that contact.", "The bound molecule has a bond far longer than in the gas (Ru–C, by 114%), so it's only loosely called whole. Its binding, and the barriers that count from it, are those of a molecule that has already opened or partly come apart."]}}, "Si₃N₄": {"cell": "1.16 nm², 105 atoms before the gas, 1×1 k-points and 510 eV", "doubts": ["Some of these results are doubtful; see the notes after them."], "whole_molecule": {"held_by": "no bond or hydrogen bond, going by distances", "shortest_distances_Å": {"its H to the face's Si": 2.65}, "bader_charge_of_the_bound_molecule_e": -0.01, "binding_energy_eV": {"r²SCAN+rVV10": -0.91, "rev-vdW-DF2": -0.8, "optB88-vdW": -1.08, "HSE06-D3(BJ)": -1.05, "ωB97M-V": -1.04, "spread": "0.28 eV (31%)"}, "vibrations": "calculated", "desorption": {"log10_prefactor_per_second_at_250_C": 17.6, "log10_rate_constant_per_second": {"r²SCAN+rVV10": [8.0, 9.8, 11.0], "rev-vdW-DF2": [9.3, 10.9, 12.0], "optB88-vdW": [6.0, 8.2, 9.7], "HSE06-D3(BJ)": [6.3, 8.5, 9.9], "ωB97M-V": [6.5, 8.6, 10.0], "spread": [3.3, 2.7, 2.3]}}}, "fastest_reaction_by_r²SCAN+rVV10_at_250_C": {"equation": "N–H* + Ru(EtCp)₂ → N–Ru(EtCp)* + EtCpH", "doubts": ["Some of these results are doubtful; see the notes after them."], "sort": "exchange of its EtCp with the face's N–H", "lengths_at_its_top_Å": {"N–H, parting": 1.43, "H–C, forming": 1.29, "Ru–N, forming": 2.11}, "barrier_eV": {"r²SCAN+rVV10": 2.53, "rev-vdW-DF2": 2.42, "optB88-vdW": 2.37, "HSE06-D3(BJ)": 2.73, "ωB97M-V": 3.03, "spread": "0.66 eV (26%)"}, "reaction_energy_with_the_by_product_in_the_gas_eV": {"r²SCAN+rVV10": 1.74, "rev-vdW-DF2": 1.67, "optB88-vdW": 1.47, "HSE06-D3(BJ)": 1.69, "ωB97M-V": 1.82, "spread": "0.35 eV (20%)"}, "desorption_barrier_of_the_by_product_eV": {"r²SCAN+rVV10": 0.66, "rev-vdW-DF2": 0.56, "optB88-vdW": 0.74, "HSE06-D3(BJ)": 0.54, "ωB97M-V": 0.48, "spread": "0.26 eV (39%)"}, "vibrations": "calculated", "log10_prefactor_per_second_at_250_C": 12.3, "notes_on_the_results": {"doubts": ["A stretch of its way has no located saddle, and a higher one may lie there.", "A path with a saddle 0.18 eV lower was passed over, for its poorer product or its other stages."]}}, "log10_rate_of_the_fastest_reaction_per_site_per_second": {"r²SCAN+rVV10": [-20.0, -16.4, -14.0], "rev-vdW-DF2": [-20.1, -16.5, -14.1], "optB88-vdW": [-16.2, -13.4, -11.4], "HSE06-D3(BJ)": [-20.8, -17.1, -14.5], "ωB97M-V": [-24.4, -20.1, -17.0], "spread": [8.2, 6.7, 5.6]}, "notes_on_the_results": {"doubts": ["The bound molecule comes within 2.7 Å of its periodic image, so its energy includes that contact."]}}}, "co_reactant_on_the_clean_surface": {"Ru(0001)": {"cell": "1.01 nm², 64 atoms before the gas, 3×3 k-points and 510 eV", "doubts": ["Some of these results are doubtful; see the notes after them."], "whole_molecule": {"held_by": "2 bonds between its H and the face's Ru", "shortest_distances_Å": {"its H to the face's Ru": 1.7}, "its_most_stretched_bond": "H–H, by 28%", "bader_charge_of_the_bound_molecule_e": -0.07, "binding_energy_eV": {"r²SCAN+rVV10": -0.68, "rev-vdW-DF2": -0.51, "optB88-vdW": -0.43, "spread": "0.25 eV (37%)"}, "vibrations": "calculated", "desorption": {"log10_prefactor_per_second_at_250_C": 14.7, "log10_rate_constant_per_second": {"r²SCAN+rVV10": [7.1, 8.5, 9.5], "rev-vdW-DF2": [9.1, 10.2, 10.9], "optB88-vdW": [10.1, 11.0, 11.6], "spread": [3.0, 2.5, 2.1]}}}, "fastest_reaction_by_r²SCAN+rVV10_at_250_C": {"equation": "H₂ → H* + H*", "doubts": ["Some of these results are doubtful; see the notes after them."], "sort": "scission of its H–H bond", "lengths_at_its_top_Å": {"H–H, parting": 1.17}, "bader_charge_of_the_gas's_atoms_at_its_end_e": -0.56, "barrier_eV": {"r²SCAN+rVV10": 0.02, "rev-vdW-DF2": 0.03, "optB88-vdW": 0.04, "spread": "0.02 eV"}, "top_eV": {"r²SCAN+rVV10": -0.66, "rev-vdW-DF2": -0.48, "optB88-vdW": -0.38, "spread": "0.28 eV (42%)"}, "reaction_energy_eV": {"r²SCAN+rVV10": -1.38, "rev-vdW-DF2": -1.17, "optB88-vdW": -1.04, "spread": "0.34 eV (25%)"}, "vibrations": "calculated", "notes_on_the_results": {"doubts": ["By r²SCAN+rVV10 at 250 °C its H could return within a second, so its rate holds only if that H is carried off."]}}, "log10_rate_of_the_fastest_reaction_per_site_per_second": {"r²SCAN+rVV10": [6.3, 6.2, 6.2], "rev-vdW-DF2": [6.3, 6.2, 6.2], "optB88-vdW": [6.3, 6.2, 6.2], "spread": [0.0, 0.0, 0.0]}, "notes_on_the_results": {"doubts": ["The bound molecule has a bond far longer than in the gas (H–H, by 28%), so it's only loosely called whole."]}}}, "co_reactant_on_what_the_precursor_leaves_at_250_C": {"Si₃N₄": {"the_fragment": "It's the product of N–H* + Ru(EtCp)₂ → N–Ru(EtCp)* + EtCpH. The fragment is taken as given. By r²SCAN+rVV10 at 250 °C and 10 Pa it forms at 10^-16.4 s⁻¹ for each site. That first reaction has doubts of its own. An atom that is called the face's may be the fragment's.", "cell": "1.16 nm², 121 atoms before the gas, 1×1 k-points and 510 eV", "whole_molecule": {"held_by": "no bond or hydrogen bond, going by distances", "shortest_distances_Å": {"its H to the face's Si": 3.13}, "bader_charge_of_the_bound_molecule_e": 0.0, "binding_energy_eV": {"r²SCAN+rVV10": -0.11, "rev-vdW-DF2": -0.09, "optB88-vdW": -0.12, "HSE06-D3(BJ)": -0.14, "ωB97M-V": -0.14, "spread": "0.05 eV (45%)"}, "vibrations": "calculated", "desorption": {"log10_prefactor_per_second_at_250_C": 12.9, "log10_rate_constant_per_second": {"r²SCAN+rVV10": [12.6, 12.6, 12.7], "rev-vdW-DF2": [12.9, 12.9, 12.9], "optB88-vdW": [12.6, 12.6, 12.7], "HSE06-D3(BJ)": [12.3, 12.4, 12.5], "ωB97M-V": [12.3, 12.4, 12.5], "spread": [0.6, 0.5, 0.4]}}}, "fastest_reaction_by_r²SCAN+rVV10_at_250_C": {"equation": "Ru(EtCp)* + H₂ → RuH(EtCp)* + H*, with that H on an atom that held the fragment", "doubts": ["Some of these results are doubtful; see the notes after them."], "sort": "scission of its H–H bond across the fragment's bond to the face", "lengths_at_its_top_Å": {"H–H, parting": 0.97, "H–N, forming": 1.52, "Ru–H, forming": 1.75}, "bader_charge_of_the_gas's_atoms_at_its_end_e": 0.04, "barrier_eV": {"r²SCAN+rVV10": 0.38, "rev-vdW-DF2": 0.43, "optB88-vdW": 0.52, "HSE06-D3(BJ)": 0.35, "ωB97M-V": 0.41, "spread": "0.17 eV (45%)"}, "top_eV": {"r²SCAN+rVV10": 0.26, "rev-vdW-DF2": 0.34, "optB88-vdW": 0.41, "HSE06-D3(BJ)": 0.21, "ωB97M-V": 0.27, "spread": "0.20 eV (77%)"}, "reaction_energy_eV": {"r²SCAN+rVV10": -0.49, "rev-vdW-DF2": -0.38, "optB88-vdW": -0.35, "HSE06-D3(BJ)": -0.57, "ωB97M-V": -0.6, "spread": "0.25 eV (51%)"}, "vibrations": "calculated", "log10_prefactor_per_second_at_250_C": 10.4, "notes_on_the_results": {"doubts": ["By r²SCAN+rVV10 at 250 °C its product mostly falls back, so its rate rests on the assumed further step, and would be higher if that is quicker."]}}, "log10_rate_of_the_fastest_reaction_per_site_per_second": {"r²SCAN+rVV10": [-5.8, -6.5, -7.0], "rev-vdW-DF2": [-7.0, -7.5, -7.9], "optB88-vdW": [-7.5, -7.9, -8.2], "HSE06-D3(BJ)": [-4.8, -5.7, -6.3], "ωB97M-V": [-4.4, -5.4, -6.1], "spread": [3.1, 2.5, 2.1]}, "other_reactions": [{"equation": "Ru(EtCp)* + H₂ → RuH* + EtCpH", "r²SCAN+rVV10": {"top_eV": 0.67, "reaction_energy_with_the_by_product_in_the_gas_eV": 3.25, "the_same_with_the_product_settled_to_a_lower_form_which_the_rates_do_not_use_eV": 2.61}, "notes_on_the_results": {"doubts": ["At 250 °C its product mostly falls back."]}}]}}, "comparison": {"about": "These are calculated steps on ideal slabs, and no forecast of whether or where a film grows, even where the methods agree. A rule that we built on such steps called 22 of 50 published cases of selective deposition rightly (44%), where always saying “no selectivity” gets 25. What follows comes from the same states as the rates above. The precursor's uptake is how often an empty site gains it for at least a second. Where the bound molecule stays that long, every collision is assumed to count, less any that a calculated saddle before that state turns back. Otherwise it's the collisions times the chance of its likeliest reaction that leaves its central atom there. It has a range where a product can fall back or carry that atom off, or where the whole molecule, if it ignored its neighbours, would fill most sites but leaves within a second, as the further step that uses that state up takes a second or no time. Where r²SCAN+rVV10 has a by-product leave within that second, its calculated exit is the further step, and gives no range.", "log10_of_the_precursor's_uptake_on_Ru(0001)_over_that_on_Si₃N₄": {"r²SCAN+rVV10": [24.2, 20.6, 18.1], "rev-vdW-DF2": [24.3, 20.7, 18.2], "optB88-vdW": [20.4, 17.5, 15.5], "spread": [3.9, 3.2, 2.7]}, "at_250_C": "By r²SCAN+rVV10, on Ru(0001) the precursor binds by 3.2 eV and stays, and is assumed to be taken up at every collision, which is an upper limit, as any barrier on its way in is left out. On Ru(0001) its bound state already has a bond far longer than in the gas, and so is partly reacted. On Si₃N₄ the precursor is taken up by reacting (N–H* + Ru(EtCp)₂ → N–Ru(EtCp)* + EtCpH), at under 10^-10 s⁻¹. On Si₃N₄ part of that reaction's way has no calculated top, so the rate may be too high. On Si₃N₄ that reaction may have an easier way than the one that is given, so the rate may be too low. Its calculated uptake is at least tenfold faster on Ru(0001) by all 3 methods."}}